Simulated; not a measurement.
{"formula": "LaPdCuP2", "space_group": "I-4m2", "property": "optical response and colour of a metal", "method": {"name": "r²SCAN", "program": "dft", "known_error": "In our tests on 21 metals, its reflectance near 633 nm missed the measured one by 4 percentage points in the median, but by 19 to 28 in copper, TiN and AuAl₂, and in an earlier test by 38 in VN."}, "notes": ["The spectrum is that of independent particles, without local fields or spin–orbit coupling. The free electrons' damping isn't calculated, but taken as 0.1 eV. The transitions between bands are smeared by 0.1 eV, and their lifetimes, which would smooth peaks and dips, are left out.", "A reflectance is a flat surface's at normal incidence, and the colour is that of its mirror reflection in daylight. They and ε are means over polarisations. The film is free-standing and has that mean ε, and the sunlight is AM1.5G. The sphere is far smaller than the wavelength, and a value for a range is a mean over photon energy. The dip is the lowest clear local minimum from 390 to 750 nm, and its place is only rough.", "r²SCAN puts the filled d bands of Cu too high, so any transitions from them begin too low, in a true metal by some tenths of an eV. r²SCAN misplaces the f levels of La, so the transitions from or to them are unreliable.", "The lowest plasmon is taken as the first energy at which ε₁ rises through zero with an ε₂ under 2, or under 5 if that zero is sharp. The strongest peak of energy loss can lie far higher. Over 8 eV ε₁ often grazes zero, so the plasmon can be many eV wide, and another zero could have counted. Its energy hasn't been tested against measurement."], "structure": {"cell": {"a": 4.152, "c": 9.921}, "sites": [["La", "2a", 0, 0, 0], ["Pd", "2c", 0, 0.5, 0.25], ["Cu", "2d", 0, 0.5, 0.75], ["P", "4e", 0, 0, 0.3833]], "relaxed_in": "r²SCAN", "starting_structure": "a calculated one from the Alexandria database"}, "values": {"unscreened_plasma_energy_of_free_electrons_eV": 3.34, "polarisation_of_plasmon_and_onset": "none, as they are those of the mean ε", "lowest_plasmon_eV": 15.69, "interband_onset_eV": null, "reflectance_percent": {"450 nm": 49, "550 nm": 47, "633 nm": 45, "650 nm": 46}, "permittivity_at_633_nm": {"ε1": 6.1, "ε2": 15}, "dip_in_reflectance": {"wavelength_nm": 610, "reflectance_percent": 45}, "interband_ε2": {"0.5 eV": 27, "0.75 eV": 18, "1 eV": 15, "1.25 eV": 23, "1.5 eV": 18, "2 eV": 14, "3 eV": 13, "5 eV": 7.9}, "colour_CIELAB": {"L*": 74, "a*": -2, "b*": -1, "C*": 3}, "sunlight_absorbed_by_an_opaque_piece_percent": 52, "daylight_through_a_10_nm_film_percent": 27, "width_of_hyperbolic_range_eV": 0.0, "absorption_of_a_small_sphere_in_water_um2_per_um3": {"400 to 700 nm": 13, "700 to 1350 nm": 5.3}, "mean_interband_ε2_from_800_to_2500_nm": 20}, "ground_state": {"method": "r²SCAN", "program": "dft", "energy_above_hull_meV_per_atom": 42, "magnetic_order": "none"}, "notes_on_the_results": {"notes": ["The free electrons' plasma energy is 3.34 eV (3.3 across c and 3.4 along c). The mean ε₁ first rises through zero at 0.82 eV, but with an ε₂ of 18 that is too damped to count as a plasmon. The lowest zero that is sharp, or has little loss, is the plasmon at 15.69 eV.", "Up to 8 eV, the mean ε₂ of the transitions between bands has local peaks of 22 at 1.3 eV and 9.8 at 6.4 eV. It is already over 1 at 0.3 eV, the lowest energy that is looked at, so no onset is given. A clear window, in which it stays under 1 just above the plasmon, is looked for only where the plasmon lies under 5 eV.", "At 633 nm, by axis, ε is 10 + 12i across c and −2.2 + 21i along c. Depending on the polarisation, it reflects 40% across c and 56% along c, a contrast of 16 points.", "Between 0.5 and 5 eV, a small sphere of it in water absorbs with its most prominent peak at 4.68 eV, where its cross-section for each volume is 45 μm² per μm³ and ε is 1.5 + 7.2i for the polarisation that absorbs most. The sphere's plasmon needs ε₁ near −3.5 and a small ε₂.", "From 1.32 eV to 3.51 eV, ε₁ is negative for one polarisation and positive for another, and that is the widest of several such stretches. But to count as hyperbolic it has to be larger in size than ε₂ in both, and no such range is 0.05 eV wide. Within that stretch it comes nearest at 2.77 eV, where ε is 4.3 + 16i across c and −3.4 + 13i along c."]}, "run_times": {"this_property": ["r²SCAN single point with independent-particle optics (5 atoms, 864 k-points, 73 bands, k·p interpolation between the k-points): 56 s on 4 vCPUs (AMD EPYC)."]}}